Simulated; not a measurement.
{"formula": "Sr2Pt4Ge3P", "space_group": "P-4m2", "property": "plasma frequency and Fermi velocity", "method": {"name": "r²SCAN", "program": "The DFT code and BoltzTraP2 26.3.1", "known_error": "In our tests on 28 metals, its plasma frequencies missed the measured ones by 13% in the median and were mostly too high, most of all in the magnets Fe and FeSn, at 1.7 and 2.6 times the measured."}, "notes": ["BoltzTraP2 interpolated the bands from 270 irreducible k-points. The sums over the Fermi surface are at 300 K, without spin–orbit coupling. The plasma frequency is Drude's, unscreened. All electrons are taken to have one mean free path λ, which isn't calculated. Correlations that make electrons heavier are left out."], "structure": {"cell": {"a": 4.445, "c": 9.824}, "sites": [["Sr", "2g", 0, 0.5, 0.258], ["Pt", "1a", 0, 0, 0], ["Pt", "1b", 0.5, 0.5, 0], ["Pt", "2g", 0, 0.5, 0.6134], ["Ge", "1c", 0.5, 0.5, 0.5], ["Ge", "2g", 0, 0.5, 0.8746], ["P", "1d", 0, 0, 0.5]], "relaxed_in": "r²SCAN", "starting_structure": "a calculated one from the Alexandria database"}, "values": {"plasma_frequency_eV": 4.59, "rms_fermi_velocity_1e5_m_per_s": 5.95, "resistivity_times_mean_free_path_1e-16_ohm_m2": 14.7, "lowest_plasma_frequency_eV": 2.17, "highest_plasma_frequency_eV": 5.41, "resistivity_times_mean_free_path_along_best_axis_1e-16_ohm_m2": 10.4, "resistivity_times_mean_free_path_along_worst_axis_1e-16_ohm_m2": 81.2}, "ground_state": {"method": "r²SCAN", "program": "dft", "energy_above_hull_meV_per_atom": 45, "magnetic_order": "none"}, "notes_on_the_results": {"notes": ["The plasma frequency is 5.41 eV in the ab plane and 2.17 along c, with a root mean square of 4.59. On their own k-mesh, these sums have 0.44 states per eV and atom at the Fermi level.", "The resistivity times λ is 10.4 × 10⁻¹⁶ Ω m² in the ab plane and 81.2 along c, with a harmonic mean of 14.7."]}, "run_times": {"this_property": ["r²SCAN single point with band energies (10 atoms, 256 k-points, bands at 50 k-points): 24 s on 4 vCPUs (AMD EPYC).", "r²SCAN single point with band energies, 4 runs (10 atoms, 256 k-points): from 14 s (bands at 126 k-points) to 36 s (bands at 320 k-points) on 16 vCPUs (AMD EPYC), summing to 1.7 min.", "BoltzTraP2, band interpolation and Boltzmann transport, 3 runs (10 atoms, 7 bands): from 5 s (50 irreducible k-points) to 10 s (270 irreducible k-points) on 4 vCPUs (AMD EPYC), summing to 22 s.", "Together these used 30 vCPU-minutes."]}}